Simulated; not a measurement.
{"formula": "SrCa2LaS4", "space_group": "P2/m", "property": "Bader charges", "method": {"name": "r²SCAN, with Bader's analysis of the density", "program": "our DFT code", "known_error": "In our tests on over 100 crystals, our DFT code's and VASP's mean charges of an element differed by 0.01 e in the median, and by about 0.3 e at most, in perchlorates, where our DFT code's match a calculation with all the electrons."}, "notes": ["A Bader charge is not an oxidation state: in a salt it's usually smaller, and in an alloy it also counts how the atoms share the space.", "Our own script averages the atoms' charges, and gives any maximum of the density on a bond between two like atoms of a non-metal or metalloid to those atoms.", "Electrons between the atoms, as in an electride, count as an atom's unless the density has a maximum there."], "structure": {"cell": {"a": 7.129, "b": 4.109, "c": 7.151, "beta": 109.46}, "sites": [["Sr", "1a", 0, 0, 0], ["Ca", "1e", 0.5, 0.5, 0], ["Ca", "1g", 0.5, 0, 0.5], ["La", "1f", 0, 0.5, 0.5], ["S", "2m", 0.2608, 0, 0.7515], ["S", "2n", 0.2613, 0.5, 0.2576]], "relaxed_in": "r²SCAN", "starting_structure": "a calculated one from the Alexandria database"}, "values": {"mean_charges_e": {"Sr": 1.46, "Ca": 1.49, "La": 1.71, "S": -1.54}, "mean_basin_volumes_Å3": {"Sr": 18.3, "Ca": 13.6, "La": 22.5, "S": 32.4}}, "ground_state": {"method": "r²SCAN", "program": "our DFT code", "energy_above_hull_meV_per_atom": 52, "magnetic_order": "none"}, "run_times": {"this_property": ["Our DFT code, r²SCAN single point with Bader charges (8 atoms, 420 k-points): 11 s on 16 vCPUs (AMD EPYC)."]}}